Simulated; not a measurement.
{"formula": "KCe2Se4", "space_group": "Imma", "property": "magnetic ground state among collinear orders", "method": {"name": "r²SCAN+rVV10", "program": "dft", "known_error": "On compounds of Ce, Yb and the actinides in our tests, it told rightly whether a magnet has a net moment or is an antiferromagnet in 29 of 41, and gave moments to 30 of 43 that have no magnetic order. Its competing phases and elements may have used any of our builds. Put on one zero, their energies agreed within 0.13 meV per atom in nine of ten, but about one magnetic run in fifty ended in another state."}, "notes": ["The moments are spins alone, and a site's is that within a sphere whose radius is about 0.4 of its atom's shortest bond.", "A label such as Ce1 counts that element's sites, in the structure's order.", "The polarisation is averaged over about 0.1 eV.", "r²SCAN leaves the 4f electron of trivalent Ce at the Fermi level, which can make an insulator a metal. A partly filled 4f shell has several states in r²SCAN, and a calculation can end in one that is up to 0.1 eV per atom above the lowest.", "r²SCAN+rVV10 can give a metal moments that are too large, or that the real one lacks, and can choose the wrong order.", "The moment on Ce is the spin alone, without the orbital moment, which opposes the spin and is usually larger."], "caution": "Some of these results are doubtful; see the notes after them.", "structure": {"cell": {"a": 8.654, "b": 8.737, "c": 12.256}, "sites": [["K", "4c", 0.25, 0.25, 0.25], ["Ce", "4a", 0, 0, 0], ["Ce", "4d", 0.25, 0.25, 0.75], ["Se", "8h", 0, 0.0242, 0.7631], ["Se", "8i", 0.2211, 0.25, 0.9877]], "relaxed_in": "r²SCAN+rVV10", "starting_structure": "a calculated one from the Alexandria database"}, "values": {"magnetic_order": "ferromagnetic", "kind_of_order_is_decided_in_this_method": false, "net_moment_μB_per_formula_unit": 1.0, "magnetisation_T": 0.05, "site_moments_μB": {"Ce1": 0.44, "Ce2": 0.71, "Se1": -0.03, "Se2": -0.04}, "spin_polarisation_at_fermi_level_percent": 100, "whole_band_gap_of_the_insulating_spin_eV": 1.78, "list_of_orders": [{"order": "parallel spins", "energy_meV_per_magnetic_atom": 0}, {"order": "spins opposed in none of the Ce2–Ce2 pairs at 4.33 Å, half of the Ce1–Ce2 pairs at 4.34 Å and none of the Ce1–Ce1 pairs at 4.37 Å", "energy_meV_per_magnetic_atom": 0.2}, {"order": "spins opposed in half of the Ce2–Ce2 pairs at 4.33 Å, 1/4 of the Ce1–Ce2 pairs at 4.34 Å and half of the Ce1–Ce1 pairs at 4.37 Å", "energy_meV_per_magnetic_atom": 0.2}, {"order": "spins opposed in all of the Ce2–Ce2 pairs at 4.33 Å, half of the Ce1–Ce2 pairs at 4.34 Å and none of the Ce1–Ce1 pairs at 4.37 Å", "energy_meV_per_magnetic_atom": 0.3}]}, "ground_state": {"method": "r²SCAN+rVV10", "program": "dft", "energy_above_hull_meV_per_atom": 96}, "notes_on_the_results": {"notes": ["By their coarse meshes of k-points, the list's energies can be several meV off.", "The magnetic order is undecided, since the lowest states are too close to rank with confidence. One of them has opposed spins and no net moment, and the values are for another.", "This is the lowest state found from nine collinear starts. The list's distances and energies, per Ce, are from rougher runs with fewer k-points, on the structure relaxed from parallel spins. With the full k-points, and relaxed only where that promised a gain, the best other state lies 0.2 meV per Ce higher. The list leaves out further states, from +0.3 up.", "It is a half-metal, with its gap in the minority spin."]}}